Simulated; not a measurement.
{"material": "amorphous In₉₂Si₈ oxide", "nominal_atomic_percent": {"In": 36.22, "O": 60.63, "Si": 3.15}, "how_its_cells_were_made": "The learned potential PET-MAD-S 1.6 cooled 6 melts of about 100 atoms (starting temperature 3300 to 3600 K) at 73 to 79 K/ps, with its pressure corrected to DFT's, to 45% of their starting temperature, and then to 300 K in a few ps. VASP, in r²SCAN+rVV10 without spin, then relaxed each glass's atoms and volume at 0 K. Springs kept the hot anions from pairing. So fast a quench leaves more disorder than a real glass has, and the composition may really crystallise or unmix.", "cell": "Number 3 of 6. One cell's values scatter about the glass's.", "atoms_in_the_cell": {"In": 36, "O": 60, "Si": 3}, "structure": {"method": "A learned potential's quench, last relaxed in r²SCAN+rVV10 by our DFT code.", "cubic_cell_side_angstrom": 11.04, "positions_angstrom": {"In": [[0.76, 3.55, 10.2], [4.0, 8.19, 2.27], [6.85, 9.55, 1.25], [4.04, 9.57, 8.06], [5.56, 9.62, 5.32], [6.29, 1.62, 7.29], [6.68, 1.67, 0.22], [1.87, 6.28, 1.16], [1.97, 6.11, 5.27], [8.22, 5.8, 10.95], [4.42, 0.65, 2.38], [9.13, 2.45, 8.79], [2.46, 9.1, 5.14], [10.45, 8.53, 1.65], [4.85, 4.52, 1.36], [2.91, 3.61, 7.38], [6.39, 6.46, 4.14], [3.63, 1.61, 10.42], [1.11, 0.41, 8.12], [10.24, 8.2, 6.68], [7.01, 6.94, 7.38], [7.95, 1.29, 3.81], [2.42, 6.46, 8.79], [8.12, 4.17, 6.08], [8.14, 8.81, 4.03], [7.41, 10.09, 8.67], [5.38, 7.34, 10.25], [1.95, 9.98, 0.04], [9.89, 5.36, 3.26], [10.9, 2.83, 5.27], [5.18, 3.58, 4.96], [5.81, 4.18, 9.16], [0.54, 1.03, 2.17], [10.49, 5.37, 7.98], [2.87, 1.08, 5.3], [2.39, 3.68, 3.46]], "O": [[0.03, 1.79, 9.23], [0.15, 7.32, 8.54], [9.35, 1.83, 2.35], [2.07, 8.34, 1.24], [3.45, 8.08, 9.47], [2.9, 10.94, 9.45], [1.19, 2.07, 3.78], [2.86, 7.4, 3.81], [4.77, 2.36, 0.98], [7.0, 7.51, 0.51], [4.13, 5.16, 8.4], [3.95, 2.22, 3.79], [1.4, 5.54, 10.34], [3.26, 4.49, 5.28], [6.35, 5.32, 5.94], [8.14, 0.83, 7.97], [4.23, 6.53, 0.84], [2.62, 10.62, 6.81], [1.1, 10.61, 4.44], [0.67, 4.75, 4.31], [0.07, 6.67, 2.22], [9.85, 7.7, 10.82], [6.05, 8.48, 8.61], [8.69, 9.47, 2.17], [5.69, 10.68, 7.25], [6.59, 0.74, 2.18], [0.19, 10.36, 1.22], [4.71, 9.84, 1.2], [9.07, 6.35, 6.78], [9.88, 0.92, 4.88], [2.57, 2.98, 9.37], [7.03, 8.08, 5.71], [7.27, 10.59, 4.67], [5.55, 4.79, 3.27], [2.54, 0.76, 1.15], [6.93, 2.44, 5.3], [2.73, 4.44, 1.64], [9.94, 3.53, 7.03], [1.12, 7.77, 6.03], [9.76, 4.51, 9.72], [5.51, 2.04, 9.41], [4.12, 8.39, 6.28], [6.5, 4.33, 0.12], [7.02, 10.73, 10.59], [1.5, 2.15, 6.55], [9.06, 4.48, 1.46], [0.07, 2.85, 0.97], [5.86, 8.32, 3.32], [3.92, 10.52, 4.18], [6.91, 6.03, 9.21], [10.85, 10.39, 6.83], [8.61, 2.36, 10.92], [8.39, 6.73, 3.6], [7.34, 3.45, 7.94], [9.17, 3.74, 4.36], [1.48, 5.24, 7.34], [10.01, 9.18, 4.82], [0.39, 9.66, 9.61], [9.1, 8.77, 8.48], [4.41, 2.35, 6.58]], "Si": [[10.71, 10.62, 5.23], [9.47, 2.92, 1.15], [10.39, 8.43, 9.48]]}}, "density": {"method": "The volume that VASP's r²SCAN+rVV10 gave after the learned potential's quench.", "known_error": "It was 4% from the measured density (root mean square) in 45 oxide glasses and dense films.", "g_per_cm3": 6.39}, "thermal_conductivity": {"method": "Calculated by the harmonic theory of Allen and Feldman, in r²SCAN+rVV10 without spin, by our plane-wave PAW DFT code. That relaxed the cell's atoms again at its volume, to 0.003 eV/Å, and found its force constants by perturbation theory, at 500 eV and Γ. They were interpolated to 4×4×4 wavevectors, with the long-ranged forces of the Born charges. A mode's diffusivity sums its couplings to the others by the heat flux, and we gave that sum's delta function a Gaussian's standard deviation of 1 meV, which is four spacings of the lower half of the modes. The modes have Bose–Einstein statistics, and the structure is frozen at every temperature. Anharmonicity, the long free paths of sound waves, any electrons' heat and a film's interfaces are left out.", "known_error": "It usually reads low, and it failed its check on films. For about 55 bulk oxide glasses at room temperature, it gave a median 0.8 of the measured value, and 0.65 to 1.1 for eight in ten. About a quarter of those were measured as diffusivities, which we multiplied by our own heat capacities. For 19 oxide and nitride films the median was 0.8 too, but that range was 0.5 to 1.6, and it predicted the changes between one laboratory's films no better than assuming none. In–Zn and In–Ga–Zn oxides read 0.45 to 0.75, and no oxide of Hf or Zr could be checked. Other temperatures are nearly unchecked, and the cold values can be much lower still, as Si₃N₄'s was at 100 K.", "at_300_k_w_per_m_k": 0.721, "along_x_y_and_z_at_300_k_w_per_m_k": [0.739, 0.733, 0.69], "by_temperature_w_per_m_k": {"100 K": 0.424, "150 K": 0.547, "200 K": 0.629, "250 K": 0.683, "300 K": 0.721, "400 K": 0.765, "500 K": 0.789, "600 K": 0.803}}, "dielectric_response": {"method": "Perturbation theory in r²SCAN+rVV10 by our DFT code, on a shifted 2×2×2 mesh, with the ions' part from the harmonic modes at Γ. One soft mode can dominate that part in a cell.", "known_error": "These weren't themselves checked against measurements. In 356 oxide cells both constants were a median 2% above those of a method in VASP, whose static constant erred by about 25% against measured oxides. That one was 1.6 to 1.8 times too high for five of nine films with much La or Zr, and only 0.4 to 0.6 of the four highest measured constants, those of Nb₂O₅, SrTa₂O₆, LaLuO₃ and a bismuth borate.", "electronic_dielectric_constant": 4.22, "static_dielectric_constant": 13.7, "mean_born_charges_e": {"In": 3.22, "O": -2.09, "Si": 3.21}}, "run_times": ["r²SCAN+rVV10 relaxation, perturbation theory with a field and Allen–Feldman sums in our DFT code (99 atoms): 672 s on 16 vCPUs (AMD EPYC)."]}